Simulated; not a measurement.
{"property": "how strain changes a hop's barrier", "host": "monoclinic ZrO2", "formula": "ZrO2", "defect": "an interstitial Mn", "symbol": "Mn_i", "method": "Plane-wave PAW DFT, in a supercell of 144 sites with one k-point away from Γ, Gaussian smearing of 0.01 eV and no symmetry, at 0 K and without vibrations, dispersion or spin–orbit coupling. The starts are the lowest form and the highest saddle of the lowest path for long-range travel that a search with elastic bands had found in r²SCAN, without strain and with an older build. r²SCAN relaxed the atoms to 0.005 eV/Å without strain, and to 0.01 at each strain of the series. The saddle, to twice those forces, came from a minimum-mode search that tested its curvature and order once but not its ends, and was mostly followed by relaxations across that mode and our own Newton steps along it. HSE06 and PBEsol each moved the atoms again, without strain. Each method has its own lattice and elastic constants, and its cutoff's middle is 570 eV in r²SCAN, 510 eV in HSE06 and 510 eV in PBEsol. Each relaxed cell was searched for lower electronic states, with an open shell's net spin held. A strained one starts from the unstrained structure and magnetic order, so another form may come lower under strain. Dipoles come from the stress less the perfect supercell's, averaged over the defect's own symmetry. Charged formation energies have Kumagai and Oba's correction, with r²SCAN's static permittivity and its slope in the strain. Their dipoles take the band edge's own slope, in place of the program's estimated offset. A barrier is a plain difference of energies.", "known_error": "This kind missed its check against measurements. The main methods missed five measured migration volumes, all small, by 93% of their mean size on average. Only one was in a host with a gap, germanium, where r²SCAN has the right sign but over twice the size. No saddle's anisotropy was checked. A migration volume can depend on the supercell's size, mostly in oxides and Ge. In r²SCAN a larger supercell changed 13 of 77 migration volumes by over 10% and 0.5 Å³, with a median of 19% among those. Ten of them were among the 32 in oxides, and two among the five in Ge.", "definitions": "Strain and stress are positive in tension. The conventional cell's a lies along x and its b in the plane of x and y, and tensors are listed as xx, yy, zz, yz, xz and xy. The elastic dipole is minus the formation energy's slope in the strain, with the atoms' chemical potentials fixed. The relaxation volume is that energy's slope in the pressure, where 1 Å³ is 6.24 meV/GPa. It's the crystal's change of volume at a fixed number of sites. An atom's listed neighbours are only its nearest, and may leave out bonds that are over about a tenth longer. A charged defect's values depend on where its electrons go, and have the Fermi level tied to the valence band's top unless they name the conduction band. Where a strain splits either edge, dipoles and slopes take its mean. The barrier is the saddle's energy over the lowest form's, which needn't lie beside it, and leaves out the defect's formation. The migration dipole is the saddle's less the mean over the lowest form's orientations, and a positive migration volume means that pressure raises the barrier. Under biaxial strain the crystal is a film on the named plane with a free face, and under uniaxial stress a bar along the named direction with free sides, both by linear elasticity.", "notes": ["Another saddle on the path lay within 0.15 eV of this one, and could become the highest under strain.", "Another path's top lay within 0.15 eV of this saddle, and could come lower under strain.", "This charge needn't be the stable one at a given Fermi level.", "Without strain, one such path runs only along one line, or any equivalent one, and the search found none as low that spreads further.", "All the methods share a supercell and k-point that needn't have the host's symmetry. Where an unpaired electron has nearly equal orbitals to choose from, that can pick one or turn the dipole.", "At a biaxial strain of +2% in r²SCAN, the saddle may have changed its form, as an atom moved 0.29 Å and its energy is 18 meV higher than the stresses account for."], "host_crystal": {"space_group": "P2_1/c", "a_b_c_Å": {"r²SCAN": [5.153, 5.225, 5.33], "HSE06": [5.15, 5.197, 5.323], "PBEsol": [5.128, 5.211, 5.296]}, "β_in_r²SCAN_degrees": 99.4, "volume_per_atom_Å3": {"r²SCAN": 11.8, "HSE06": 11.71, "PBEsol": 11.63}, "bulk_modulus_GPa": {"r²SCAN": 176, "HSE06": 203, "PBEsol": 170}, "elastic_constants_in_r²SCAN_GPa": {"C11": 320, "C12": 175, "C13": 88, "C15": 48, "C22": 399, "C23": 166, "C25": -6, "C33": 248, "C35": 9, "C44": 86, "C46": -10, "C55": 89, "C66": 130}, "band_gap_eV": {"r²SCAN": 4.15, "HSE06": 5.3, "PBEsol": 3.59}, "gap_under_pressure_meV_per_GPa": {"r²SCAN": 0.8, "HSE06": -3.6, "PBEsol": 6.0}}, "lowest_form": {"charge": 3, "net_spin_μB": 4, "structure_in_r²SCAN": {"point_group_within_0.04_Å": "-1", "in_words": "One Mn lies between the sites, with 4 O at 1.86 Å and 2 Zr at 2.64 Å. The host's other largest moves are Zr by 0.37 Å and Zr by 0.37 Å. The largest moments, in μB, are 3.42 on Mn.", "nearest_atoms_Å": ["Mn 0.00 0.00 0.00", "O 0.49 -1.61 -0.79", "O -0.49 1.61 0.79", "O -0.03 0.80 -1.68", "O 0.03 -0.79 1.68", "Zr -1.99 0.24 1.73", "Zr 1.99 -0.24 -1.73"]}, "Bader_charges_and_volumes_in_r²SCAN": "Mn +1.65 e and 8.1 Å³; the perfect host's O -1.34 e and 12.7 Å³; the perfect host's Zr +2.69 e and 10.0 Å³", "elastic_dipole_eV": {"r²SCAN": [4.3, 15.3, 10.2, -0.4, -4.5, -5.9], "HSE06": [6.0, 15.7, 14.1, -0.2, -5.0, -6.2], "PBEsol": [2.8, 14.6, 8.2, -0.3, -3.5, -5.3]}, "relaxation_volume_Å3": {"r²SCAN": 8.2, "HSE06": 9.5, "PBEsol": 6.8}, "relaxation_volume_with_the_Fermi_level_at_the_conduction_band_Å3": {"r²SCAN": 8.6, "HSE06": 7.8, "PBEsol": 9.7}}, "saddle": {"charge": 3, "net_spin_μB": 4, "structure_in_r²SCAN": {"point_group_within_0.04_Å": "1", "in_words": "One Mn lies between the sites, with 5 O at 1.83 to 2.06 Å. One Zr lies between the sites, with 4 O at 1.93 to 2.19 Å and 2 O at 2.54 to 2.59 Å. A site of Zr, which in the perfect crystal has 7 neighbours at a mean 2.16 Å, is empty, with 6 O at 2.04 to 2.36 Å and 1 O at 2.53 Å from its middle. The host's other largest moves are O by 0.54 Å, O by 0.32 Å, O by 0.32 Å and O by 0.31 Å. The largest moments, in μB, are 3.38 on Mn and 0.14 on O.", "nearest_atoms_Å": ["Zr 1.27 0.17 -0.31", "Mn -1.78 -0.12 -0.16", "O -2.93 1.02 0.70", "O -0.68 -1.15 -1.25", "O -3.25 -1.34 -0.33", "O 2.23 1.29 0.94", "O 1.68 -1.74 -0.26", "O -1.25 -1.20 1.42", "O -0.39 1.25 -0.82", "O 1.28 -0.71 2.23", "O 2.38 1.58 -1.56", "O -0.81 1.67 1.77", "O 2.00 -0.63 -2.66"]}, "Bader_charges_and_volumes_in_r²SCAN": "Mn +1.67 e and 7.9 Å³; Zr +2.62 e and 11.0 Å³", "elastic_dipole_eV": {"r²SCAN": [9.7, 26.3, 24.7, 3.4, 4.1, -0.2], "HSE06": [10.5, 26.3, 28.2, 3.0, 3.8, 0.1], "PBEsol": [7.9, 25.9, 20.9, 3.6, 4.4, -0.5]}, "relaxation_volume_Å3": {"r²SCAN": 15.7, "HSE06": 15.9, "PBEsol": 13.1}, "relaxation_volume_with_the_Fermi_level_at_the_conduction_band_Å3": {"r²SCAN": 16.0, "HSE06": 14.2, "PBEsol": 16.0}}, "hop": {"largest_moves_between_its_ends": "Zr by (0.7, 0.2, -1.2) Å", "barrier_eV": {"r²SCAN": 2.69, "HSE06": 2.7, "PBEsol": 2.64}, "migration_dipole_eV": {"r²SCAN": [5.4, 10.9, 14.5, 3.4, 8.6, -0.2], "HSE06": [4.5, 10.6, 14.0, 3.0, 8.9, 0.1], "PBEsol": [5.0, 11.2, 12.7, 3.6, 8.0, -0.5]}, "migration_volume_Å3": {"r²SCAN": 7.4, "HSE06": 6.4, "PBEsol": 6.3}, "slopes_of_the_barrier": {"meV_per_%_of_biaxial_strain": {"(0 0 1)": {"r²SCAN": 14, "HSE06": 18, "PBEsol": -12}}, "meV_per_%_of_strain_under_uniaxial_stress": {"[1 0 0]": {"r²SCAN": 47, "HSE06": 61, "PBEsol": 50}}}, "classical_rates_with_an_assumed_prefactor_of_1e13_per_s": {"at_400_°C": {"log10_of_hops_per_s": {"r²SCAN": -7.1, "HSE06": -7.2, "PBEsol": -6.7}, "factor_at_1_GPa_of_pressure": {"r²SCAN": 0.45, "HSE06": 0.5, "PBEsol": 0.51}, "range_of_the_methods_in_decades": 0.5}}}, "agreement_of_the_methods": "Each of the defect's volumes and slopes has 3 methods. Of the 7 that aren't close to zero, they differ on the sign of 1 (the biaxial slope for the barrier on (0 0 1)), and their range is a median 20% of the largest size.", "series_in_r²SCAN": {"hydrostatic_pressure": {"volume_change_%": [-1.5, 0.0, 1.5], "pressure_GPa": [2.44, 0.0, -2.84], "lowest_form": {"mean_distance_from_Mn_to_its_4_nearest_O_Å": [1.855, 1.857, 1.86]}, "saddle": {"mean_distance_from_Mn_to_its_4_nearest_O_Å": [1.894, 1.902, 1.91]}, "barrier_eV": [2.822, 2.689, 2.577]}, "biaxial_strain_on_(0 0 1)": {"strain_%": [-2.0, -1.0, 0.0, 1.0, 2.0], "stress_GPa": [-7.99, -4.03, 0.0, 3.92, 7.67], "volume_change_per_unit_strain": 0.99, "lowest_form": {"mean_distance_from_Mn_to_its_4_nearest_O_Å": [1.857, 1.857, 1.857, 1.857, 1.857]}, "saddle": {"mean_distance_from_Mn_to_its_4_nearest_O_Å": [1.903, 1.902, 1.902, 1.903, 1.906]}, "barrier_eV": [2.632, 2.669, 2.689, 2.697, 2.656]}, "uniaxial_stress_along_[1 0 0]": {"strain_%": [-1.0, 0.0, 1.0], "stress_GPa": [-2.08, 0.0, 2.22], "volume_change_per_unit_strain": 0.52, "lowest_form": {"mean_distance_from_Mn_to_its_4_nearest_O_Å": [1.859, 1.857, 1.856]}, "saddle": {"mean_distance_from_Mn_to_its_4_nearest_O_Å": [1.897, 1.902, 1.907]}, "barrier_eV": [2.648, 2.689, 2.744]}}, "run_times": ["r²SCAN relaxation and search for lower states of the perfect supercell, in the DFT code (144 atoms): 147 s on 8 vCPUs (AMD EPYC).", "r²SCAN relaxation and search for lower states, in the DFT code (145 atoms): 421 s on 8 vCPUs (AMD EPYC).", "r²SCAN relaxations and searches for lower states under strain of the perfect supercell, in the DFT code, 3 runs (144 atoms): 333 to 593 s each on 8 vCPUs (AMD EPYC).", "r²SCAN relaxations and searches for lower states under strain, in the DFT code (145 atoms): 2,341 s on 8 vCPUs (AMD EPYC).", "r²SCAN saddle search and search for lower states, in the DFT code (145 atoms): 1,687 s on 8 vCPUs (AMD EPYC).", "r²SCAN saddle searches and searches for lower states under strain, in the DFT code (145 atoms): 5,104 s on 8 vCPUs (AMD EPYC).", "HSE06 relaxation and search for lower states of the perfect supercell, in the DFT code (144 atoms): 37 s on one H200.", "HSE06 relaxation and search for lower states, in the DFT code (145 atoms): 47 s on one H200.", "HSE06 saddle search and search for lower states, in the DFT code (145 atoms): 53 s on one H200.", "PBEsol relaxation and search for lower states of the perfect supercell, in the DFT code (144 atoms): 89 s on 8 vCPUs (AMD EPYC).", "PBEsol relaxation and search for lower states, in the DFT code (145 atoms): 327 s on 8 vCPUs (Intel Xeon).", "PBEsol saddle search and search for lower states, in the DFT code (145 atoms): 407 s on 8 vCPUs (Intel Xeon)."]}